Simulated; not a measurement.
{"material": "amorphous SiO₂/largely crystalline HfO₂ with an oxide layer of 75% Li and 25% Eu", "family": "dipole layers between amorphous silica and largely crystalline hafnia", "design": {"dopant": "Li", "codopant": "Eu", "share": 25}, "added_cations_1e14_per_cm2": {"Eu": 1.81, "Li": 5.44}, "method": "Learned potentials made this structure. NEP89 quenched the two films, and PET-MAD relaxed them, and then, with every mass set to 25 u, melted the middle of the stack at 5000 K, held it at 3200 K for 4.5 ps, cooled it to 1400 K in 9 ps and then to 100 K, and relaxed it. r²SCAN in VASP at 420 eV (PAW, Γ point, dipole correction) then relaxed it for up to 12 steps, towards 0.12 eV/Å. Atoms tagged 0 stayed where the potentials put them, and those tagged 2 moved as one body. A threshold shift is the vacuum step of a blank, which is the same stack with a layer of HfO₂, less this stack's. The learned potential is poor for open 4f shells, so it melted Y in place of Eu, and only the DFT relaxation tells the two apart. There Eu is trivalent, with its 4f electrons held in the core, so their levels are left out of the gap. Our DFT code has no PAW file of Eu, Gd or Yb with 4f in the core, so VASP calculated these cells. The undoped ones are our DFT code's.", "check_against_measurements": "This method missed its check: for six elements, differences between mean shifts were 0.32 V off, where 0.25 was allowed and predicting no change gives 0.44. That supports a large change's direction, and not its size. The other quantities are unchecked. No measured shift was compared for Eu. No measured shift was compared for Li.", "limits": "There is no silicon channel, gate metal or fixed charge, and the layer was put at the interface by hand. The potentials have no explicit long-range electrostatics. PET-MAD's energies favour large dipoles more than r²SCAN's do, so it probably exaggerates differences between layers. The slab's free faces can set its gap. The melt's height is fixed by an assumed volume for each oxide, which the added thickness mostly repeats.", "note": "This is one small glass. Its step scatters from glass to glass by 0.6 to 1.2 V, depending on the layer, so only the mean of many is a prediction. A state's shares are of its weight inside VASP's PAW spheres, and another division would give other shares.", "zero_of_the_shifts": "The blank only adds HfO₂ to HfO₂, which should shift nothing, yet its vacuum step lies 0.26 ± 0.05 V from that of the stack with no layer, for an unknown cause. So the zero of these shifts is unsure by about that much, and those from the blank were mostly more negative than the measured ones.", "threshold_shift_of_all_cells_V": {"mean": -0.708, "standard_error": 0.075, "cells": 128, "mean_from_the_stack_with_no_layer": -0.443}, "r2SCAN": {"vacuum_step_hafnia_less_silica_eV": -1.788, "slab_gap_eV": 4.217, "highest_filled_state_shares": {"Si": 0.01, "O": 0.93, "Hf": 0.04, "Li": 0.01, "Eu": 0.01}, "lowest_empty_state_shares": {"Si": 0.0, "O": 0.15, "Hf": 0.85, "Li": 0.0, "Eu": 0.0}, "threshold_shift_V": -0.234, "largest_force_left_eV_per_angstrom": 0.052, "dopants": {"Eu": {"effective_coordination_number": 3.82, "oxygen_bond_angstrom": 2.214, "share_of_its_oxygens_on_Si": 0.86, "share_of_its_oxygens_on_Hf": 0.14}, "Li": {"effective_coordination_number": 3.46, "oxygen_bond_angstrom": 1.946, "share_of_its_oxygens_on_Si": 0.42, "share_of_its_oxygens_on_Hf": 0.79}}, "Si_O_Si_bridges": 40, "oxygens_on_one_Si": 16, "O_O_bonds": 0}, "structure_from_the_learned_potentials": {"cell_angstrom": [10.5, 10.5, 28.0], "elements": "Si O Si O Si O Si Si O O O Si O Si O O O Si O O O O Si O Si O O O O Si O O O O O O Si Si Si Si Si O O O O O Si O O O O O O O O O Si O O O Si Si O O O Si O Si O O Si Si O O Hf Hf O O Hf O Hf O O O O Hf Hf O Hf O Hf O O Hf O O O O O Hf O Hf O O O O Hf O O O O Hf O O Hf O O Hf Hf O O Hf O Hf Hf O Hf O O O Hf O O O Hf O O O O O O Hf Hf O O Li O Eu Li O Li Li O O Li Eu Li O", "tags": "01010000111111011111110110011001001011101000011110000010000101001101001012122112212112211222111221112121111122121111221112221212122122122212122211111111111111", "positions_angstrom": [[3.743, 9.258, 7.34], [4.418, 6.623, 10.735], [0.996, 9.025, 6.499], [1.211, 1.761, 14.787], [5.669, 6.847, 7.506], [3.729, 0.395, 7.554], [1.188, 6.043, 6.18], [9.689, 3.949, 5.948], [2.136, 9.819, 15.421], [1.557, 9.8, 10.478], [7.172, 0.798, 15.042], [8.694, 1.38, 9.402], [1.442, 7.243, 10.125], [4.048, 5.31, 11.566], [6.398, 7.084, 8.932], [10.255, 2.574, 12.407], [8.107, 4.158, 12.653], [9.951, 7.597, 13.174], [0.338, 4.859, 10.08], [9.092, 0.289, 10.575], [2.355, 5.242, 11.815], [4.433, 3.216, 16.729], [3.985, 4.706, 6.301], [7.606, 1.696, 12.552], [4.256, 2.842, 15.107], [5.349, 4.508, 5.375], [6.988, 3.467, 7.209], [8.715, 2.723, 10.324], [4.526, 1.182, 11.008], [10.188, 5.199, 8.614], [9.614, 4.097, 7.575], [2.743, 0.564, 12.942], [8.946, 6.193, 8.898], [3.477, 3.138, 6.539], [4.918, 5.675, 12.906], [4.702, 2.614, 8.621], [6.564, 1.516, 13.754], [8.476, 9.341, 11.132], [3.997, 2.506, 10.139], [4.295, 1.884, 7.236], [8.679, 2.846, 12.007], [2.595, 9.152, 6.191], [4.532, 5.652, 7.551], [8.241, 4.316, 5.243], [0.747, 9.041, 8.11], [2.395, 2.358, 10.157], [1.11, 5.97, 11.014], [8.528, 8.499, 9.749], [0.076, 6.364, 12.237], [8.18, 1.117, 6.204], [0.695, 7.567, 5.832], [9.844, 1.242, 8.214], [0.072, 10.287, 6.011], [0.232, 5.026, 5.362], [9.624, 8.86, 12.207], [2.716, 5.594, 5.776], [6.854, 4.629, 6.057], [5.634, 1.477, 6.424], [7.288, 1.22, 8.615], [4.446, 3.854, 10.951], [9.772, 1.103, 6.562], [2.394, 0.698, 14.627], [5.046, 8.304, 7.004], [3.22, 8.6, 8.734], [7.37, 6.621, 11.168], [7.818, 7.041, 9.675], [6.85, 6.189, 6.567], [1.732, 8.671, 9.387], [0.929, 5.877, 7.79], [10.278, 2.436, 5.764], [4.234, 0.131, 12.208], [7.044, 1.832, 7.119], [4.27, 8.304, 19.101], [3.107, 3.142, 20.744], [5.683, 7.596, 12.04], [1.858, 6.634, 22.331], [5.961, 4.889, 22.755], [7.626, 8.737, 16.063], [7.63, 6.844, 15.492], [0.712, 4.885, 22.757], [1.859, 3.137, 22.331], [4.121, 6.284, 16.766], [8.356, 3.136, 20.745], [4.95, 9.695, 16.727], [10.136, 10.053, 17.016], [9.77, 8.385, 21.227], [7.108, 3.137, 22.331], [5.695, 2.825, 14.25], [3.145, 2.971, 18.569], [0.714, 8.385, 22.751], [4.521, 8.389, 21.226], [5.635, 10.138, 20.941], [1.847, 1.694, 18.185], [5.505, 9.915, 18.565], [3.79, 1.294, 15.217], [0.714, 1.387, 22.754], [8.355, 6.64, 20.744], [7.151, 8.7, 18.844], [9.97, 3.361, 17.117], [5.616, 4.97, 17.2], [3.154, 4.89, 22.703], [6.111, 9.592, 15.19], [0.384, 6.633, 20.941], [4.541, 1.356, 19.058], [1.509, 7.288, 17.492], [0.344, 8.044, 14.403], [8.7, 10.119, 18.466], [6.931, 3.563, 17.896], [0.386, 3.137, 20.941], [3.105, 10.136, 20.743], [9.696, 8.384, 19.133], [9.771, 4.885, 21.228], [7.069, 0.684, 18.083], [4.471, 4.918, 19.04], [0.749, 8.661, 16.211], [9.532, 1.361, 19.135], [8.405, 1.39, 22.702], [1.857, 10.135, 22.328], [0.323, 5.195, 17.157], [6.851, 6.465, 17.533], [9.34, 6.676, 16.829], [9.771, 1.388, 21.227], [5.963, 1.387, 22.756], [7.107, 6.638, 22.33], [8.68, 3.141, 18.582], [3.156, 8.387, 22.701], [3.192, 6.593, 18.449], [3.155, 1.389, 22.696], [6.35, 5.287, 15.324], [8.402, 4.888, 22.699], [4.521, 4.888, 21.228], [9.39, 5.043, 19.048], [8.406, 8.388, 22.703], [8.355, 10.139, 20.746], [8.34, 6.961, 18.695], [5.635, 3.138, 20.942], [3.106, 6.638, 20.744], [5.964, 8.39, 22.754], [5.948, 7.823, 14.177], [0.382, 10.136, 20.941], [5.411, 0.374, 13.359], [4.523, 1.387, 21.225], [7.109, 10.137, 22.332], [5.634, 6.639, 20.94], [0.71, 5.115, 15.303], [0.493, 1.62, 16.796], [8.632, 6.874, 13.767], [1.19, 3.78, 13.821], [5.898, 2.044, 17.673], [3.268, 3.813, 14.358], [8.569, 5.75, 12.208], [6.409, 4.506, 13.513], [7.023, 9.227, 11.771], [1.996, 4.728, 18.253], [4.644, 6.209, 14.729], [1.04, 1.129, 11.196], [1.876, 0.168, 19.29], [4.281, 9.069, 11.96]]}, "structure_after_r2SCAN": {"cell_angstrom": [10.5, 10.5, 28.0], "elements": "Si O Si O Si O Si Si O O O Si O Si O O O Si O O O O Si O Si O O O O Si O O O O O O Si Si Si Si Si O O O O O Si O O O O O O O O O Si O O O Si Si O O O Si O Si O O Si Si O O Hf Hf O O Hf O Hf O O O O Hf Hf O Hf O Hf O O Hf O O O O O Hf O Hf O O O O Hf O O O O Hf O O Hf O O Hf Hf O O Hf O Hf Hf O Hf O O O Hf O O O Hf O O O O O O Hf Hf O O Li O Eu Li O Li Li O O Li Eu Li O", "tags": "01010000111111011111110110011001001011101000011110000010000101001101001012122112212112211222111221112121111122121111221112221212122122122212122211111111111111", "positions_angstrom": [[3.743, 9.258, 7.34], [4.509, 6.711, 10.659], [0.996, 9.025, 6.499], [1.31, 1.916, 14.618], [5.669, 6.847, 7.506], [3.729, 0.395, 7.554], [1.188, 6.043, 6.18], [9.689, 3.949, 5.948], [2.248, 10.003, 15.415], [1.613, 9.866, 10.451], [7.362, 1.019, 14.824], [8.706, 1.438, 9.375], [1.45, 7.29, 10.078], [4.16, 5.393, 11.494], [6.398, 7.084, 8.932], [10.228, 2.714, 12.347], [8.134, 4.322, 12.503], [10.166, 7.711, 13.056], [0.368, 4.884, 10.073], [9.107, 0.374, 10.56], [2.476, 5.286, 11.69], [4.658, 3.511, 16.534], [3.985, 4.706, 6.301], [7.577, 1.869, 12.304], [4.366, 3.054, 14.953], [5.349, 4.508, 5.375], [6.988, 3.467, 7.209], [8.764, 2.838, 10.194], [4.584, 1.243, 10.958], [10.188, 5.199, 8.614], [9.614, 4.097, 7.575], [2.86, 0.62, 12.925], [8.946, 6.193, 8.898], [3.477, 3.138, 6.539], [5.005, 5.818, 12.837], [4.702, 2.614, 8.621], [6.641, 1.704, 13.579], [8.532, 9.399, 11.038], [4.046, 2.584, 10.143], [4.295, 1.884, 7.236], [8.697, 3.005, 11.862], [2.595, 9.152, 6.191], [4.532, 5.652, 7.551], [8.241, 4.316, 5.243], [0.747, 9.041, 8.11], [2.443, 2.489, 10.232], [1.205, 5.995, 10.938], [8.493, 8.591, 9.627], [0.259, 6.393, 12.222], [8.18, 1.117, 6.204], [0.695, 7.567, 5.832], [9.844, 1.242, 8.214], [0.072, 10.287, 6.011], [0.232, 5.026, 5.362], [9.743, 8.865, 12.003], [2.716, 5.594, 5.776], [6.854, 4.629, 6.057], [5.634, 1.477, 6.424], [7.288, 1.22, 8.615], [4.584, 3.928, 10.917], [9.772, 1.103, 6.562], [2.509, 0.854, 14.588], [5.046, 8.304, 7.004], [3.22, 8.6, 8.734], [7.45, 6.746, 11.146], [7.841, 7.103, 9.62], [6.85, 6.189, 6.567], [1.741, 8.721, 9.376], [0.929, 5.877, 7.79], [10.278, 2.436, 5.764], [4.316, 0.208, 12.166], [7.044, 1.832, 7.119], [4.556, 8.631, 18.856], [3.407, 3.485, 20.474], [5.764, 7.689, 11.962], [2.158, 6.977, 22.061], [6.261, 5.232, 22.485], [7.887, 8.96, 15.822], [7.792, 7.059, 15.306], [1.012, 5.228, 22.487], [2.159, 3.479, 22.061], [4.425, 6.588, 16.566], [8.656, 3.479, 20.475], [5.228, 9.958, 16.49], [10.302, 10.371, 16.78], [10.07, 8.727, 20.957], [7.408, 3.48, 22.061], [5.772, 3.002, 14.068], [3.399, 3.293, 18.336], [1.014, 8.728, 22.481], [4.821, 8.731, 20.956], [5.935, 10.481, 20.671], [2.093, 2.04, 17.953], [5.767, 10.235, 18.31], [3.877, 1.526, 15.159], [1.014, 1.73, 22.484], [8.655, 6.983, 20.474], [7.424, 9.009, 18.589], [10.219, 3.734, 16.834], [5.878, 5.221, 17.015], [3.454, 5.233, 22.433], [6.369, 9.781, 14.968], [0.684, 6.976, 20.671], [4.812, 1.674, 18.809], [1.768, 7.568, 17.33], [0.569, 8.334, 14.191], [8.945, 10.47, 18.252], [7.193, 3.84, 17.709], [0.686, 3.48, 20.67], [3.405, 10.479, 20.473], [9.99, 8.741, 18.885], [10.071, 5.228, 20.958], [7.313, 0.979, 17.823], [4.752, 5.242, 18.822], [0.789, 8.831, 16.079], [9.798, 1.719, 18.869], [8.705, 1.733, 22.432], [2.157, 10.478, 22.058], [0.619, 5.552, 16.981], [7.184, 6.666, 17.322], [9.679, 7.103, 16.614], [10.071, 1.73, 20.957], [6.263, 1.73, 22.486], [7.407, 6.98, 22.06], [8.974, 3.495, 18.326], [3.456, 8.73, 22.431], [3.475, 6.918, 18.217], [3.455, 1.732, 22.426], [6.565, 5.464, 15.152], [8.702, 5.231, 22.429], [4.821, 5.231, 20.958], [9.698, 5.387, 18.796], [8.706, 8.73, 22.433], [8.655, 10.481, 20.475], [8.633, 7.325, 18.449], [5.935, 3.48, 20.672], [3.406, 6.98, 20.474], [6.264, 8.733, 22.484], [6.159, 7.942, 14.075], [0.682, 10.479, 20.671], [5.503, 0.516, 13.281], [4.823, 1.73, 20.955], [7.409, 10.48, 22.062], [5.934, 6.982, 20.67], [0.997, 5.536, 15.137], [0.661, 1.875, 16.605], [8.872, 6.978, 13.681], [1.227, 4.017, 13.696], [6.156, 2.343, 17.434], [3.344, 3.985, 14.204], [8.718, 5.889, 12.126], [6.51, 4.681, 13.381], [7.11, 9.322, 11.757], [2.298, 5.049, 18.026], [4.806, 6.456, 14.631], [1.093, 1.196, 11.295], [2.206, 0.456, 18.967], [4.373, 9.144, 11.946]]}, "run_times": ["melt and quench of 2 cells with the learned potential PET-MAD, 64 runs (158 atoms): 2,385 to 8,023 s each on 4 vCPUs (AMD EPYC, Intel Xeon).", "r²SCAN relaxation in VASP, 128 runs (158 atoms): 841 to 3,343 s each on 16 vCPUs (AMD EPYC, Intel Xeon).", "HSE06 single point in VASP, 4 runs (158 atoms): 1,158 to 1,667 s each on 16 vCPUs (AMD EPYC, Intel Xeon)."]}